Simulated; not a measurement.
{"formula": "La2NiRhSi4", "space_group": "Amm2", "property": "plasma frequency and Fermi velocity", "method": {"name": "r²SCAN", "program": "The DFT code and BoltzTraP2 26.3.1", "known_error": "In our tests on 28 metals, its plasma frequencies missed the measured ones by 13% in the median and were mostly too high, most of all in the magnets Fe and FeSn, at 1.7 and 2.6 times the measured."}, "notes": ["BoltzTraP2 interpolated the bands from 246 irreducible k-points. The sums over the Fermi surface are at 300 K, without spin–orbit coupling. The plasma frequency is Drude's, unscreened. All electrons are taken to have one mean free path λ, which isn't calculated. Correlations that make electrons heavier are left out.", "These are the figures of the magnetic order that is given, and can change much with that order."], "caution": "The crystal's structure or ground state is in some doubt; see the notes after the results.", "structure": {"cell": {"a": 4.103, "b": 4.229, "c": 17.149}, "sites": [["La", "2a", 0, 0, 0], ["La", "2b", 0.5, 0, 0.2071], ["Ni", "2a", 0, 0, 0.3532], ["Rh", "2b", 0.5, 0, 0.854], ["Si", "2a", 0, 0, 0.6408], ["Si", "2a", 0, 0, 0.7859], ["Si", "2b", 0.5, 0, 0.4211], ["Si", "2b", 0.5, 0, 0.5663]], "relaxed_in": "r²SCAN", "starting_structure": "a calculated one from the Open Quantum Materials Database"}, "values": {"plasma_frequency_eV": 2.72, "rms_fermi_velocity_1e5_m_per_s": 3.27, "resistivity_times_mean_free_path_1e-16_ohm_m2": 24.8, "lowest_plasma_frequency_eV": 2.49, "highest_plasma_frequency_eV": 2.92, "resistivity_times_mean_free_path_along_best_axis_1e-16_ohm_m2": 21.2, "resistivity_times_mean_free_path_along_worst_axis_1e-16_ohm_m2": 32.2, "spin_polarisation_of_current_percent": 38}, "ground_state": {"method": "r²SCAN", "program": "dft", "energy_above_hull_meV_per_atom": 51, "magnetic_order": "ferromagnetic", "kind_of_order_is_decided_in_this_method": false}, "notes_on_the_results": {"notes": ["The plasma frequency is 2.92 eV along a, 2.74 along b and 2.49 along c, with a root mean square of 2.72.", "The resistivity times λ is 21.2 × 10⁻¹⁶ Ω m² along a, 23.3 along b and 32.2 along c, with a harmonic mean of 24.8.", "The mean plasma frequency is 2.25 eV for the majority spin and 1.52 eV for the minority spin, which add in squares. In these sums the two spins have 0.25 and 0.25 states per eV and atom, with root-mean-square velocities of 3.84 and 2.59 × 10⁵ m/s. With one relaxation time, the current's spin polarisation is 38%, in favour of the majority spin.", "The remaining notes are on the crystal's structure and ground state.", "The magnetic order is undecided, since the lowest states are too close to rank with confidence. DFT often gives a metal weak moments that the real one lacks, so this one's may not be real."]}, "run_times": {"this_property": ["r²SCAN single point with band energies, 3 runs (8 atoms, 576 k-points, spin-polarised): from 22 s (bands at 102 k-points) to 54 s (bands at 320 k-points) on 16 vCPUs (AMD EPYC), summing to 1.9 min.", "BoltzTraP2, band interpolation and Boltzmann transport, 2 runs (8 atoms, 10 bands): 5 s (246 irreducible k-points) and 7 s (102 irreducible k-points) on 4 vCPUs (Intel Xeon).", "Together these used 31 vCPU-minutes."]}}